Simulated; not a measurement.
{"formula": "La3AgGa", "space_group": "Cmcm", "property": "orbital make-up of the electronic states", "method": {"name": "r²SCAN, with Löwdin's projections of the states", "program": "our DFT code", "known_error": "In our tests on 61 crystals, our DFT code and VASP agreed within 0.05 eV on a centre and 1 point on a share nine times in ten, but another choice of orbitals often changes a share by 10 to 60% of itself, and typically moves a centre by 0.1 eV, or by 0.3 for an early metal's d and 0.7 for a metal's p."}, "notes": ["Our DFT code projects the states on free atoms' orbitals, made orthogonal by Löwdin's method, and our own script averages over energy, so counts and shares are approximate.", "A shell's centre is the mean energy of the middle 80% of its filled states, over all its element's atoms, and its marks are the means around their 10% and 90% points. Its count includes its share of the bonds, so a formally empty shell has one too.", "Energies are from the Fermi level, and states are counted down to −12 eV, or −17 for La 5d, Ga 4s and Ga 4p. A shell may have gaps between its marks, so its centre is a mean and needn't be a level. Weight in a distant band can pull a mark far out, and the centre too.", "Densities of states are of both spins, and are converged to about 5%, except beside narrow peaks and in dips. Those at the Fermi level are averaged over about 0.1 eV, so beside a steep edge they take in its tail.", "The rest of the states lies in shells that aren't named, such as most elements' outer s, or in no orbital, as between the atoms. Most metals' empty p shells aren't projected on, so their neighbours' counts and shares take in part of that weight.", "The d shell of La is wide enough to take in part of the neighbours' states, so its weight in the filled states and at the Fermi level can be too high.", "The f shell of La is empty in the free atom, so its count is mixed in from other states, and its weight in the filled states and at the Fermi level depends much on the projection.", "The remaining notes are on the crystal's structure and ground state.", "r²SCAN can give a metal moments that are too large, or that the real one lacks, and can choose the wrong order."], "caution": "The crystal's structure or ground state is in some doubt; see the notes after the results.", "values": {"filled_shells": {"La 5d": {"electrons_per_atom": 2.2, "centre_eV": -1.42, "lower_mark_eV": -4.5, "upper_mark_eV": -0.2}, "La 4f": {"electrons_per_atom": 0.1, "centre_eV": -1.0, "lower_mark_eV": -4.0, "upper_mark_eV": -0.1}, "Ag 4d": {"electrons_per_atom": 9.7, "centre_eV": -5.03, "lower_mark_eV": -5.1, "upper_mark_eV": -4.9}, "Ga 4s": {"electrons_per_atom": 1.2, "centre_eV": -5.9, "lower_mark_eV": -6.3, "upper_mark_eV": -4.1}, "Ga 4p": {"electrons_per_atom": 2.2, "centre_eV": -1.31, "lower_mark_eV": -2.9, "upper_mark_eV": -0.4}}, "states_at_the_fermi_level_per_eV_per_atom": 0.88, "mean_states_per_eV_per_atom_in_ranges_from_the_fermi_level": {"−1.5 to 0 eV": 0.89, "−0.3 to 0 eV": 0.89, "0 to 0.3 eV": 0.9, "0 to 1.5 eV": 1.27}, "shares_at_the_fermi_level_percent": {"La 5d": 70, "Ga 4p": 11, "La 4f": 7, "Ag 4d": 2, "Ga 4s": 1, "the rest": 10}, "states_at_the_fermi_level_per_eV_per_atom_of_its_element": {"La 5d": 1.02, "La 4f": 0.1, "Ag 4d": 0.083, "Ga 4s": 0.023, "Ga 4p": 0.48}}, "structure": {"cell": {"a": 5.444, "b": 20.122, "c": 5.424}, "sites": [["La", "4c", 0, 0.0651, 0.25], ["La", "4c", 0, 0.2494, 0.25], ["La", "4c", 0, 0.4321, 0.25], ["Ag", "4c", 0, 0.6529, 0.25], ["Ga", "4c", 0, 0.845, 0.25]], "relaxed_in": "r²SCAN", "starting_structure": "a calculated one from the Alexandria database"}, "ground_state": {"method": "r²SCAN", "program": "our DFT code", "energy_above_hull_meV_per_atom": 45, "magnetic_order": "ferromagnetic", "kind_of_order_is_decided_in_this_method": false}, "notes_on_the_results": {"notes": ["Within 1.5 eV of the Fermi level the density of states, per eV and atom and averaged over about 0.1 eV, is highest (2.31) at the upper end of that range. Within 1.5 eV of the Fermi level it is lowest (0.69) at −0.55 eV.", "The remaining notes are on the crystal's structure and ground state.", "The magnetic order is undecided, since the lowest states are too close to rank with confidence."]}, "run_times": {"this_property": ["Our DFT code, r²SCAN single point with density of states (10 atoms, 7×7×7 k-mesh, 2,028-point k-mesh for the density of states, spin-polarised): 2.1 min on 16 vCPUs (AMD EPYC)."]}}